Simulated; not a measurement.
{"formula": "Mo2OF8", "space_group": "C2/m", "property": "refractive index and optical absorption", "method": {"name": "r²SCAN+U+rVV10 by independent particles, moved to HSE06's gap, without excitons, local fields, phonons or spin–orbit coupling", "program": "dft", "known_error": "We have no test on magnets, and in our tests on 54 other crystals with direct gaps over 1.2 eV, it missed the refractive index measured below the gap by 3% on average."}, "notes": ["In a magnet one shift for all transitions is crude, and those within an ion's own shell, which colour many such crystals, are missing. Local fields would lower the index and the absorption most for light polarised perpendicular to its chains.", "The onsets share the error of HSE06's gap. In our one test on a magnet of a 4d or 5d metal HSE06's gap was about 2 eV wider than the measured one, and in 44 magnetic insulators of 3d metals it missed by 0.7 eV on average.", "Coordinates of k are in the reciprocal axes of the conventional cell.", "The remaining notes are on the crystal's structure and ground state.", "r²SCAN+U+rVV10 can choose the wrong magnetic order, or give one to a crystal that really has none.", "A U can give moments to a compound with one d electron that really has none, as it does the metal SrVO₃, and VO₂, whose ions really pair."], "caution": "The crystal's structure or ground state is in some doubt; see the notes after the results.", "values": {"refractive_index_at_long_wavelengths": 2.11, "electronic_permittivity": 4.78, "refractive_index_at_589_nm": 1.68, "refractive_index_at_589_nm_by_polarisation": {"at 20° from c": 1.5, "at 21° from a": 1.77, "along b": 1.79}, "birefringence_at_long_wavelengths": 1.246, "birefringence_at_589_nm": 0.287, "abbe_number": null, "onset_of_direct_absorption_at_1_per_μm_eV": 1.76, "onset_above_band_gap_eV": 0.12, "onset_of_direct_absorption_at_10_per_μm_eV": 1.91, "direct_absorption_at_589_nm_per_μm": 41, "efficiency_of_an_ideal_solar_cell_0.5_μm_thick_by_direct_absorption_percent": 23.5}, "structure": {"cell": {"a": 5.839, "b": 8.698, "c": 6.43, "beta": 88.72}, "sites": [["Mo", "4i", 0.1187, 0, 0.2627], ["O", "2a", 0, 0, 0], ["F", "4i", 0.191, 0, 0.5762], ["F", "4i", 0.4207, 0, 0.1902], ["F", "8j", 0.0885, 0.2108, 0.2928]], "relaxed_in": "r²SCAN+U+rVV10 (U = 2.7 eV on Mo)", "starting_structure": "a calculated one from the Alexandria database"}, "ground_state": {"method": "r²SCAN+U+rVV10", "program": "dft", "energy_above_hull_meV_per_atom": 76, "magnetic_order": "ferromagnetic", "kind_of_order_is_decided_in_this_method": false}, "notes_on_the_results": {"notes": ["Every transition is moved up by 0.58 eV, which makes the least direct gap 1.67 eV, as in HSE06. The band gap in HSE06 is 1.65 eV, and without phonons nothing is absorbed between the two.", "The transition across r²SCAN+U+rVV10's least direct gap, at a point near k = (0.52, 0, 0.01), is forbidden or nearly so: its Kane energy 2|p|²/m is under 0.01 eV. The first transition at that point whose mean Kane energy is 1 eV or more lies 0.12 eV higher.", "Some polarisation reaches 1 per μm at 1.75 eV, and at 2.41 eV all of them do, a spread of 0.67 eV. The first polarisation lies at 23° from c and the last along b, 90° apart.", "Up to 9 eV, the mean ε₂, smoothed, has peaks of 15 at 2.0 eV and 4.9 at 6.5 eV.", "Light of 589 nm lies above the direct gap, so the index there is the real part of a complex one, which we haven't tested and which can change fast with the wavelength. The mean index doesn't rise from 656 nm to 486, where it is 3.48 and 1.47, so it has no Abbe number.", "The mean indices, the absorption, its onsets and the efficiency are from n and k averaged over the three principal polarisations, whose permittivities are the eigenvalues of the complex tensor. The electronic permittivity is the mean of those eigenvalues in the static limit, and so needn't be the mean index squared. At 589 nm the three polarisations have indices of 1.50, 1.76 and 1.79, and coefficients 4πk/λ of 122, 1.1 and 0.04 per μm. The onsets that are given for single polarisations are for linear ones, which needn't be these. Where the polarisations differ much, a real film or powder can be far from their mean, depending on its grains' size and orientation. For the first polarisation, ε₁ is negative, and a flat face would reflect 85% of the light, so the coefficient says how fast light dies away inside the crystal, and not how much of a beam is absorbed. Strong transitions at lower photon energies push at least one polarisation's ε₁ near or below zero there. Local fields and those transitions' lifetimes would move and weaken that resonance, so the values at this wavelength are only rough.", "Sunlight (AM1.5G) offers 24.2 mA/cm² above the band gap of 1.65 eV, of which a film 500 nm thick on a mirror, with no reflection at its front, absorbs 19.1. With only the radiative loss of a perfect absorber with that gap, a film's efficiency would be 23.5%.", "At photon energies where a polarisation has a negative ε₁ and an ε₂ under 0.05, it reflects light and hardly absorbs it, so its k counts as zero in the absorption, the onsets and the efficiency. That holds for a uniform film, and for these smeared lines, which have no far tails. Lines with tails could absorb much of that light, and so could a film of very fine grains, unless all three ε₁ are negative. Counting that k would raise the efficiency from 23.5 to 25.7%.", "The remaining notes are on the crystal's structure and ground state.", "The magnetic order is undecided, since the lowest states are too close to rank with confidence.", "The gap in r²SCAN+U+rVV10 may be too narrow, but a U on Mo or W can also open a gap in a crystal that is really a metal.", "A U works against bonds between atoms of Mo or W, and favours moments in their place: in our tests with r²SCAN, it removed the pairs of MoO₂'s measured structure, and took the real La₂Mo₂O₇ from 9 to 67 meV per atom above the hull. Here such atoms have moments and lie near enough to bond, so those moments, the structure and any gap may be false, and the crystal may seem more stable than it is."]}, "run_times": {"this_property": ["HSE06 single point with band energies (11 atoms, 48 k-points, bands at 5 k-points, spin-polarised): 33 s on 16 vCPUs (AMD EPYC).", "r²SCAN+U+rVV10 single point with independent-particle optics, 2 runs (11 atoms, 240 k-points, spin-polarised): 29 s (1 k-point for the optics, 25 empty bands) and 4.2 min (45 empty bands) on 16 vCPUs (AMD EPYC).", "Together these used 85 vCPU-minutes."]}}